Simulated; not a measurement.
{"formula": "YbU4N5", "space_group": "R-3m", "property": "magnetic ground state among collinear orders", "method": {"name": "r²SCAN", "program": "dft", "known_error": "On compounds of Ce, Yb and the actinides in our tests, it told rightly whether a magnet has a net moment or is an antiferromagnet in 29 of 41, and gave moments to 30 of 43 that have no magnetic order. Its competing phases and elements may have used any of our builds. Put on one zero, their energies agreed within 0.13 meV per atom in nine of ten, but about one magnetic run in fifty ended in another state."}, "notes": ["The moments are spins alone, and a site's is that within a sphere whose radius is about 0.4 of its atom's shortest bond.", "A label such as U1 counts that element's sites, in the structure's order.", "The values with spin–orbit coupling rest on a further run, with no atom moved and the spins started along c. All the others leave it out. A small change in an actinide's spin doesn't show that the coupling matters little.", "r²SCAN binds trivalent Yb too weakly, by about 0.6 eV for each Yb atom beyond its usual error, and divalent YbCl₂ by 0.4, in our tests against measurement. It also puts Yb's filled 4f levels too high, which narrows the gap of a compound of divalent Yb or closes it.", "A partly filled 5f shell has several states in r²SCAN, and a calculation can end in one that is up to 0.1 eV per atom above the lowest, with another gap and another ranking of the magnetic orders. In our tests, r²SCAN's volumes for metals with moments on uranium ran from 4% too small to 7% too large. In our tests against measurement, r²SCAN bound U₂N₃ too strongly, by 0.12 to 0.15 eV per atom, though it had UN's formation energy right.", "The moments on uranium are the spins alone, without the orbital moment, which opposes the spin and is usually as large or larger. The real moments on uranium, and their order, may be quite different, and in many such metals they vanish.", "The fillings of the 5f orbitals in these states weren't compared, so some of the difference between them may not be a coupling of the spins.", "DFT can miss strong correlation in the 5f bands of uranium, so the real states at the Fermi level may be quite different.", "r²SCAN can give a metal moments that are too large, or that the real one lacks, and can choose the wrong order."], "caution": "Some of these results are doubtful; see the notes after them.", "values": {"magnetic_order": "ferrimagnetic", "kind_of_order_is_decided_in_this_method": false, "net_moment_μB_per_formula_unit": 0.38, "magnetisation_T": 0.031, "site_moments_μB": {"Yb": 0.41, "U1": [1.54, -1.54], "U2": [1.53, -1.53], "N3": [0.08, -0.08]}, "spin_polarisation_at_fermi_level_percent": -45, "with_spin_orbit": {"sizes_of_spin_moments_μB": {"Yb": 0.21, "U": 1.39}, "net_spin_moment_μB_per_formula_unit": 0.17}, "without_it_on_the_same_k_points": {"sizes_of_spin_moments_μB": {"Yb": 0.39, "U": 1.54}, "net_spin_moment_μB_per_formula_unit": 0.32}, "list_of_orders": [{"order": "the ground state's order (spins opposed in none of the U1–U1 pairs at 3.43 Å, all at 3.47 Å, all of the U1–U2 pairs at 3.48 Å, all of the U1–U1 pairs at 4.88 Å, all of the U1–U2 pairs at 4.89 Å, all of the U2–U2 pairs at 6.02 Å and half of the U2–Yb pairs at 3.46 Å)", "energy_meV_per_magnetic_atom": -23}, {"order": "spins opposed in none of the U1–U1 pairs at 3.43 Å, all at 3.47 Å, all of the U1–U2 pairs at 3.48 Å, all of the U1–U1 pairs at 4.88 Å, all of the U1–U2 pairs at 4.89 Å, none of the U2–U2 pairs at 6.02 Å and none of the U2–Yb pairs at 3.46 Å", "energy_meV_per_magnetic_atom": -22}, {"order": "spins opposed in none of the U1–U1 pairs at 3.43 Å, all at 3.47 Å, all of the U1–U2 pairs at 3.48 Å, all of the U1–U1 pairs at 4.88 Å, all of the U1–U2 pairs at 4.89 Å, none of the U2–U2 pairs at 6.02 Å and all of the U2–Yb pairs at 3.46 Å", "energy_meV_per_magnetic_atom": -22}, {"order": "parallel spins", "energy_meV_per_magnetic_atom": 0}]}, "structure": {"cell": {"a": 3.418, "c": 43.443}, "sites": [["Yb", "3a", 0, 0, 0], ["U", "6c", 0, 0, 0.2005], ["U", "6c", 0, 0, 0.399], ["N", "3b", 0, 0, 0.5], ["N", "6c", 0, 0, 0.099], ["N", "6c", 0, 0, 0.2998]], "relaxed_in": "r²SCAN", "starting_structure": "a guess, made by putting other elements into another crystal's structure, and relaxing or resizing it with learned potentials"}, "ground_state": {"method": "r²SCAN", "program": "dft", "energy_above_hull_meV_per_atom": 10}, "notes_on_the_results": {"notes": ["By their coarse meshes of k-points, the list's energies can be several meV off.", "The polarisation is averaged over about 0.1 eV, and is negative since it favours the minority spin.", "The magnetic order is undecided, since the lowest states are too close to rank with confidence. One of them has opposed spins and no net moment, and the values are for another. Spins are parallel out to 3.42 Å, and opposed in all of the U1–U2 pairs at 3.53 Å and in all of the U1–U1 pairs at 3.54 Å. The pairs of U spins that N bridges at over 140° are U–N–U at 4.91 Å (180°), all opposed.", "This is the lowest state found from 24 collinear starts. The list's distances and energies, per U, are from rougher runs with fewer k-points, on the structure relaxed from parallel spins. With the two compared states relaxed and with the full k-points, this state lies 30 meV per U below parallel spins. The list leaves out further states, from −11.6 up.", "Spin–orbit coupling takes the ground state's density of states at the Fermi level from 0.88 to 1.08 per eV per atom. So large a change may come from a sharp peak, and is then unreliable."]}}